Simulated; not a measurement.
{"formula": "Sc6PtTe2", "space_group": "P-62m", "property": "relaxed structure and formation energy", "method": {"name": "r²SCAN", "program": "dft", "known_error": "On compounds other than oxides and halides in our tests, it missed measured formation enthalpies by 0.06 eV per atom and volumes by 1.6% on average. Its competing phases and elements may have used any of our builds. Put on one zero, their energies agreed within 0.13 meV per atom in nine of ten, but about one magnetic run in fifty ended in another state."}, "notes": ["A learned potential took the relaxation's first steps, and DFT finished it. No distortion of lower symmetry was looked for, except any that an order of spins or orbitals brings, so the crystal may be unstable against one.", "The values with spin–orbit coupling rest on a further run, with no atom moved and the spins started along c. All the others leave it out.", "The hull is built from a list of measured and predicted phases of these elements, in the same method. Most of those were relaxed by a learned potential and then loosely by DFT, which in a few left the potential's cell as it was.", "In our tests the cohesive energies of 22 transition metals missed by 0.4 eV per atom on average, and a compound carries its elements' errors in proportion.", "The states at the Fermi level are averaged over about 0.1 eV.", "A label such as Sc1 counts that element's sites, in the structure's order.", "The formation energy is relative to hcp Sc (ferromagnetic in r²SCAN, unlike the real metal; the moments lower that metal by about 40 meV per Sc atom), fcc Pt and trigonal Te."], "caution": "Some of these results are doubtful; see the notes after them.", "structure": {"cell": {"a": 7.791, "c": 3.806}, "sites": [["Sc", "3f", 0.3921, 0, 0], ["Sc", "3g", 0.7548, 0, 0.5], ["Pt", "1a", 0, 0, 0], ["Te", "2d", "1/3", "2/3", 0.5]], "relaxed_in": "r²SCAN", "before_relaxation": {"source": "a calculated one from the Alexandria database", "space_group": "P-62m", "cell": {"a": 7.83, "c": 3.781}, "sites": [["Sc", "3f", 0.3934, 0, 0], ["Sc", "3g", 0.753, 0, 0.5], ["Pt", "1a", 0, 0, 0], ["Te", "2d", "1/3", "2/3", 0.5]]}}, "values": {"formation_energy_eV_per_atom": -0.956, "energy_above_hull_meV_per_atom": 15, "cohesive_energy_eV_per_atom": 4.78, "band_gap_eV": 0.0, "states_at_fermi_level_per_eV_per_atom": 1.07, "unenhanced_sommerfeld_coefficient_mJ_per_K2_per_mol_of_atoms": 2.53, "density_g_per_cm3": 5.98, "volume_Å3_per_atom": 22.23, "magnetic_order": "ferromagnetic", "kind_of_order_is_decided_in_this_method": false, "net_moment_μB_per_formula_unit": 0.56, "formation_energy_with_spin_orbit_eV_per_atom": -0.953, "band_gap_with_spin_orbit_eV": 0.0, "dimensions_of_bonding": 3, "is_polar": false, "nearest_neighbours_Å": {"Sc–Pt": 2.7, "Sc–Te": 3.0}, "neighbours": {"Sc1": "1 Pt at 3.05 Å, 4 Te at 3.06 Å and 6 Sc (4 at 3.28 and 2 at 3.41 Å)", "Sc2": "2 Pt at 2.70 Å (90° apart), 2 Te at 3.00 Å and 8 Sc (4 at 3.28, 2 at 3.31 and 2 at 3.41 Å)", "Pt": "9 Sc (6 at 2.70 and 3 at 3.05 Å) [tricapped trigonal prism]", "Te": "9 Sc (3 at 3.00 and 6 at 3.06 Å)"}, "shortest_distances_of_other_pairs_Å": {"Pt–Pt": 3.81}, "lowest_mixture_of_other_formulas": [{"formula": "Sc8PtTe3", "space_group": "Pm", "share_of_atoms": 0.889, "formation_energy_eV_per_atom": -0.957, "structure_is_by_analogy": true}, {"formula": "Sc2Pt", "space_group": "Pnma", "share_of_atoms": 0.111, "formation_energy_eV_per_atom": -1.047, "structure_is_from": "the Materials Project"}], "energy_above_that_mixture_meV_per_atom": 11}, "notes_on_the_results": {"notes": ["Through its 4 Te, Sc1 shares edges with 8 Sc, and corners with 16 Sc (Sc–Te–Sc 66 to 142°). Through its 2 Te, Sc2 shares edges with 2 Sc, and corners with 12 Sc (Sc–Te–Sc 66 to 142°). That count leaves out Pt.", "The crystal lies 15 meV per atom above another structure of this formula, one built by analogy with a form of Sc₆PdTe₂, in space group Pnma. That structure has a formation energy of −0.971 eV per atom and 23.0 Å³ per atom, and is listed with 36 atoms in its primitive cell. On its own mesh of k-points, that structure's gap is zero in r²SCAN (a full calculation may find another magnetic order, and a gap that differs by about 1 eV).", "The relaxed crystal is itself among the listed phases, one built by analogy with a form of Sc₆NiTe₂.", "The magnetic order is undecided, since the lowest states are too close to rank with confidence. DFT often gives a metal weak moments that the real one lacks, so this one's may not be real.", "Its states at the Fermi level have no value with spin–orbit coupling, since the ground state and the further runs with it and without it don't all have the same net moment, which may or may not be the coupling's doing."]}, "run_times": {"relaxation_and_ground_state": ["The learned potential PET-MAD, first guess at the structure, which DFT may not use (9 atoms): 13 s on 4 vCPUs (AMD EPYC).", "r²SCAN single point, 10 runs (9 atoms): from 11 s (225 k-points, light settings) to 80 s (637 k-points, spin-polarised) on 4 vCPUs (AMD EPYC), summing to 5.2 min.", "r²SCAN relaxation (9 atoms, 250 k-points, spin-polarised, 5 steps): 30 s on 16 vCPUs (AMD EPYC).", "r²SCAN single point with band energies (9 atoms, 637 k-points, bands at 128 k-points, spin-polarised): 33 s on 16 vCPUs (AMD EPYC).", "r²SCAN single point with density of states (9 atoms, 128 k-points, 1,024-point k-mesh for the density of states, spin-polarised): 17 s on 16 vCPUs (AMD EPYC).", "r²SCAN+SOC single point with density of states (9 atoms, 128 k-points, 1,024-point k-mesh for the density of states): 46 s on 16 vCPUs (AMD EPYC).", "Together these used 55 vCPU-minutes."]}}